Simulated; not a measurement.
{"molecule": "Co(EtCp)", "what": "The cross section and rate for the ionisation of (ethylcyclopentadienyl)cobalt by electrons, with its polarisability, in the gas", "formula": "C7H9Co", "ligands": {"EtCp": "ethylcyclopentadienyl"}, "about": "Each species is calculated as one molecule in vacuum, in its lowest form found. Molecules are chosen to fill series, and some have never been made.", "series": ["The ions of M(EtCp), in the gas", "The ions of CoX, in the gas"], "method": {"structure": "The lowest form found of the neutral, a triplet, from starts that the learned potential OrbMol-v2 proposed. It was relaxed in ωB97X-D3(BJ), in PySCF.", "cross_section": "The binary-encounter-Bethe (BEB) model of Kim and Rudd (Phys. Rev. A 50, 3954), a formula with no fitted constant, on the binding and kinetic energies of Hartree–Fock orbitals from PySCF 2.15.1. Those are in def2-TZVP. The level with the largest share (95%) of the orbital that ωB97X-D3(BJ)'s ion lacks is moved to ωB97M-V's vertical ionisation energy, as is any that lies above that, and the others keep Hartree–Fock's energies, which are often too deep. The rates depend strongly on those levels, so they're rougher than the peak. It's the total over all the ions that a collision gives, but leaves out excitation followed by autoionisation. Orbitals of like energies are listed together. Atoms beyond Ne have that basis uncontracted, and SBKJC core potentials, after Huo and Kim (Chem. Phys. Lett. 319, 576). Ionisation from those cores is left out.", "on_G₀W₀'s_levels": "The same sum, on ωB97X-D3(BJ)'s orbitals in that basis, with their binding energies from PySCF's G₀W₀ (density-fitted, by analytic continuation), and with no level moved. Each estimates a band of the photoelectron spectrum, without spin–orbit coupling, though beyond about 20 eV a real band often breaks up into satellites. Levels that DFT puts deeper than 40 eV only keep DFT's energies, and are marked so. A level's make-up is Löwdin's, in the free atoms' orbitals. Each spin has levels of its own, which only roughly stand for the ion's multiplets.", "dipole_and_polarisability": "ωB97M-V without its VV10 term, in PySCF, with all electrons in x2c-TZVPPall and diffuse functions. The polarisability is the electronic part alone, from the dipole in small static fields."}, "checks_against_measurements": ["On 1 measured peak cross section of a transition metal's compound, BEB on Hartree–Fock's levels is off by 0.30 Å² (2.0%), but that is too few to judge. BEB on G₀W₀'s levels is off by 9.7%.", "The rates, and the cross sections away from the peak, aren't checked.", "On 23 measured first photoelectron bands of transition metals' compounds (mostly closed shells), G₀W₀ is off by a mean of 0.25 eV (2.6%) and at most 0.7 eV, which passes the limit of 5% that was set beforehand. Their deeper levels aren't checked.", "On 16 measured polarisabilities (of hydrides, halides, three metallocenes and OsO4), ωB97M-V is off by a mean of 0.31 Å³ (3.6%), which passes the limit of 6% that was set beforehand, as do its trends. It had no case like this one, so this counts as unchecked."], "vertical_ionisation_energy_eV": {"ωB97M-V": 6.53, "PBE0-D3(BJ)": 6.41, "r²SCAN-D4": 6.49, "B2GP-PLYP-D3(BJ)": 6.85, "CCSD(T)": 6.61}, "Hartree–Fock_orbitals_[binding_eV,kinetic_eV,electrons]": [[7.3, 42.8, 1], [7.5, 42.2, 1], [8.2, 34.0, 1], [8.4, 32.5, 1], [9.0, 178.9, 2, "moved to the ionisation energy"], [11.1, 189.3, 1], [11.8, 184.4, 2], [12.6, 34.6, 1], [12.6, 127.7, 1], [12.7, 74.9, 2], [12.9, 36.8, 1], [13.2, 32.1, 1], [13.2, 69.0, 1], [13.4, 111.1, 1], [13.6, 71.4, 1], [13.9, 36.5, 2], [14.0, 30.3, 1], [14.1, 56.0, 1], [14.4, 32.6, 2], [14.9, 91.2, 1], [15.3, 114.3, 1], [15.5, 29.4, 1], [15.6, 54.6, 1], [16.3, 25.1, 2], [18.0, 33.0, 2], [19.0, 34.0, 2], [19.6, 35.3, 2], [22.6, 36.4, 2], [25.3, 40.9, 4], [28.1, 36.0, 2], [31.2, 38.0, 2], [74.2, 112.9, 3], [80.2, 114.6, 2], [82.3, 114.7, 1], [117.6, 59.6, 1], [123.3, 60.2, 1], [305.0, 435.9, 14]], "BEB_cross_section_Å²": {"8 eV": 0.264, "10 eV": 1.26, "12 eV": 2.23, "15 eV": 4.07, "20 eV": 7.91, "30 eV": 13.7, "50 eV": 18.8, "70 eV": 20.1, "100 eV": 19.8, "200 eV": 16.4, "500 eV": 10.0, "1000 eV": 6.23}, "its_peak": {"eV": 79, "Å²": 20.1}, "BEB_rate_coefficient_for_Maxwellian_electrons_m³_per_s": {"kT = 2 eV": {"value": 1.3e-15, "with_the_methods'_highest_and_lowest_ionisation_energies": [1.3e-15, 1.4e-15]}, "kT = 3 eV": {"value": 7e-15, "with_the_methods'_highest_and_lowest_ionisation_energies": [6.8e-15, 7.1e-15]}, "kT = 5 eV": {"value": 3.4e-14, "with_the_methods'_highest_and_lowest_ionisation_energies": [3.3e-14, 3.4e-14]}, "kT = 10 eV": {"value": 1.5e-13, "with_the_methods'_highest_and_lowest_ionisation_energies": [1.5e-13, 1.5e-13]}}, "on_G₀W₀'s_levels": {"G₀W₀_levels_[binding_eV,kinetic_eV,electrons,make-up]": [[6.5, 166.6, 2, "82% Co 3d"], [7.1, 76.6, 2, "75% C 2p, 21% Co 3d"], [7.5, 190.9, 1, "94% Co 3d"], [8.1, 193.8, 2, "94% Co 3d"], [8.2, 61.0, 1, "75% C 2p, 20% Co 3d"], [8.5, 54.1, 1, "81% C 2p"], [8.7, 199.2, 1, "95% Co 3d"], [9.9, 146.9, 2, "64% Co 3d, 31% C 2p"], [11.8, 36.8, 3, "68% C 2p, 28% H 1s"], [12.0, 41.6, 1, "70% C 2p, 23% H 1s"], [12.4, 33.6, 2, "74% C 2p, 21% H 1s"], [12.8, 40.3, 1, "70% C 2p, 24% H 1s"], [12.9, 34.2, 3, "75% C 2p, 20% H 1s"], [13.3, 33.6, 3, "75% C 2p"], [13.3, 48.4, 1, "62% C 2p, 25% H 1s"], [14.4, 30.8, 2, "70% C 2p, 23% H 1s"], [15.2, 25.5, 2, "66% C 2p, 28% H 1s"], [16.4, 32.5, 2, "63% C 2p, 21% H 1s"], [17.1, 33.0, 2, "52% C 2p, 26% H 1s"], [17.5, 35.7, 2, "51% C 2p, 23% C 2s"], [20.1, 37.2, 2, "38% C 2s, 31% C 2p"], [21.8, 41.6, 4, "54% C 2s, 29% C 2p"], [24.4, 36.8, 2, "59% C 2s, 20% H 1s"], [26.4, 38.7, 2, "65% C 2s, 23% C 2p"], [65.3, 113.1, 3, "100% Co 3p", "DFT's"], [68.1, 114.2, 3, "100% Co 3p", "DFT's"], [103.4, 59.6, 1, "98% Co 3s", "DFT's"], [106.0, 60.0, 1, "98% Co 3s", "DFT's"], [279.2, 435.5, 14, "99% C 1s", "DFT's"]], "BEB_cross_section_Å²": {"8 eV": 0.299, "10 eV": 1.23, "12 eV": 2.27, "15 eV": 4.78, "20 eV": 9.46, "30 eV": 16.3, "50 eV": 21.9, "70 eV": 23.2, "100 eV": 22.9, "200 eV": 18.8, "500 eV": 11.5, "1000 eV": 7.15}, "its_peak": {"eV": 78, "Å²": 23.3}, "BEB_rate_coefficient_for_Maxwellian_electrons_m³_per_s": {"kT = 2 eV": 1.4e-15, "kT = 3 eV": 7.9e-15, "kT = 5 eV": 3.9e-14, "kT = 10 eV": 1.7e-13}, "agreement": "Its first level, at 6.53 eV, is within 1% of ωB97M-V's vertical ionisation energy. Its peak is 16% above that on Hartree–Fock's levels, and its rate at kT = 3 eV is 12% above theirs."}, "in_ωB97M-V": {"dipole_moment_D": 2.6, "mean_polarisability_Å³": 15.3}, "atoms_in_ωB97X-D3(BJ)_Å": "Co 0.000 0.000 0.000; C 0.810 -0.429 -1.908; C 1.852 -0.464 -0.922; C 2.752 -1.634 -0.613; C 2.000 -2.941 -0.356; C 1.921 0.832 -0.318; C 0.926 1.668 -0.928; C 0.243 0.888 -1.908; H 0.535 -1.244 -2.578; H 3.368 -1.382 0.267; H 3.459 -1.779 -1.449; H 2.692 -3.771 -0.144; H 1.321 -2.835 0.508; H 1.387 -3.228 -1.225; H 2.641 1.136 0.442; H 0.747 2.720 -0.707; H -0.555 1.240 -2.563", "run_times": ["ωB97X-D3(BJ) relaxations of a neutral species, with its vibrations, and its single points in four functionals and with spin–orbit coupling, and its ions at that structure, its Hartree–Fock orbitals and its dipole in small fields, in PySCF (17 atoms): 2,088 s on 8 vCPUs (AMD EPYC).", "ωB97X-D3(BJ) single points of a neutral and its cation, with the neutral's Hartree–Fock orbitals and G0W0 levels, in PySCF (17 atoms): 346 s on 8 vCPUs (AMD EPYC)."]}